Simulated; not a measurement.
{"material": "amorphous Al₂Be₂O₅ on monolayer MoS₂", "family": "amorphous insulators on monolayer channels", "design": {"channel": "MoS2", "host": "Al", "guest": "Be", "share": 0.5, "nitrogen": 0}, "what": "one periodic stack of amorphous Al₂Be₂O₅ and monolayer MoS₂, with two interfaces", "formula": "Al32Be32Mo12H8O84S24", "method": "A stack is periodic, with one perfect trigonal prismatic sheet of 12 formula units between the two faces of a film of the insulator. The film was melted and quenched alone by the learned potential PET-MAD, with every mass set to 25 u, and four hydrogens on each face, which extra anions balance (two H₂O in an oxide). Restraints kept it within 21 Å, the anions apart, and each hydrogen on an anion near its face. That potential, with D3's dispersion, laid the sheet on the film and set the stack's height. Then r²SCAN+rVV10 relaxed its atoms for up to about eight steps at Γ, and r²SCAN at one other k-point lined up the sheet and the film's middle by the potentials at their atoms. The insulator's edges are medians over 6 cells of the glass alone, which PET-MAD quenched and r²SCAN relaxed. They are from PBE0 with 1/ε∞ of exact exchange, in one snapshot of PET-MAD's zero-point and 300 K vibrations. The sheet is cut from the 2H crystal, as r²SCAN+rVV10 relaxes that. Its edges are the free sheet's in HSE06, each moved as spin–orbit coupling moves r²SCAN's. The code is our DFT code, but for the crystal, the spin–orbit shifts and the glass's ε∞, which are VASP's.", "check_against_measurements": {"summary": "This method failed its check, against 20 barriers for holes by photoemission on MoS₂ and WS₂ of one or more layers. A change of insulator was 1.31 eV off (root mean square), where 0.5 was allowed and predicting no change gives 1.28. The values were 1.0 eV off, and the worst, one each of TiO₂ and ZnO, 2.5 eV. Three changes of channel on silica were 0.95 eV off, against 0.57. Six conduction edges by internal photoemission were from 0.4 eV too low to 1.4 eV too high. These figures are from before hydrogen was tethered to the anions in the melt. The channel's gap, which the barrier for electrons subtracts, is unchecked, as are the density, the permittivity and the bonds.", "properties": {}}, "caveats": ["The barriers rest on the dipoles of the film's faces, which the potential and the assumed amount of hydrogen set, and the standard errors leave that out. The potential feels no long-range field, and nothing keeps a film unpolarised. So a stack's barriers are for the film's middle, between faces whose own can differ by 2 eV. An insulator that is grown on a sheet may meet it quite differently, and its screening of the sheet's gap isn't included.", "A stack has a gap if r²SCAN gives it over 0.3 eV at its one k-point. The others are averaged in, and the mean is unsound if they are the majority.", "By our own rule, a cell is partly crystallised if its cations' strongest Bragg peak is over half a perfect crystal's. Glassy ones have 0.15 to 0.4 of it, and some lie between.", "The hybrid's gaps of these glasses can miss those of real films by about 2 eV either way. Silica's is 9.9 eV against a measured 8.9 (Afanas'ev and Stesmans, 2000).", "The quick quench leaves defects in some films, such as molecules of water, or silicon with under four anions."], "against_photoemission": "This very pair wasn't compared. In the check's Al₂O₃ on monolayer MoS₂, the insulator's conduction edge over the channel's valence edge is 0.31 eV above one group's measured value, and the barrier for holes is 0.61 eV below one group's measured value. In the check's Al₂O₃ on multilayer MoS₂, the barrier for holes is within 0.1 eV of the median of 2 series of measurements (whose values span 0.0 eV). In the check's Al₀.₅₇Hf₀.₄₃O₁.₇₂ on multilayer MoS₂, the barrier for holes is 0.18 eV below one group's measured value. In the check's Al₀.₇₁Hf₀.₂₉O₁.₆₅ on multilayer MoS₂, the barrier for holes is 0.25 eV below one group's measured value. This design may miss by another amount.", "this_stack": {"electron_barrier_ev": 2.44, "hole_barrier_ev": 3.14, "r2scan_gap_at_one_k_point_ev": 2.103}, "mean_of_all_stacks": {"electron_barrier_ev": 2.913, "hole_barrier_ev": 2.667, "percent_with_a_gap": 100.0}, "partly_crystallised": false, "strongest_bragg_peak_of_the_cations": 0.198, "closest_pair_across_without_hydrogen": {"atoms": "S–O", "angstrom": 2.72}, "hydrogens_on_no_anion": 0, "oxygens_with_two_or_more_hydrogens": 0, "quench_ps": 15.0, "structure_from_learned_potential": {"lattice_angstrom": [[11.0, 0.0, 0.0], [-5.5, 9.526, 0.0], [0.0, 0.0, 24.924]], "sites_fractional": [["Mo", 0.1637, 0.6587, 0.0654], ["S", 0.831, 0.3275, 0.0026], ["S", 0.8312, 0.3253, 0.1273], ["Mo", 0.3333, 0.9942, 0.0637], ["S", 0.9959, 0.6572, 0.0037], ["S", 0.998, 0.6609, 0.128], ["Mo", 0.1655, 0.1605, 0.0646], ["S", 0.8317, 0.8259, 0.0023], ["S", 0.8311, 0.8272, 0.1268], ["Mo", 0.3316, 0.4932, 0.065], ["S", 0.998, 0.1605, 0.002], ["S", 0.9974, 0.1603, 0.1262], ["Mo", 0.4986, 0.8265, 0.0645], ["S", 0.1644, 0.4934, 0.0026], ["S", 0.1639, 0.4919, 0.1274], ["Mo", 0.4986, 0.3272, 0.0647], ["S", 0.1651, 0.9941, 0.0022], ["S", 0.1684, 0.9943, 0.1257], ["Mo", 0.6641, 0.6598, 0.0647], ["S", 0.3324, 0.3274, 0.0022], ["S", 0.3312, 0.326, 0.1271], ["Mo", 0.8307, 0.993, 0.0643], ["S", 0.4983, 0.66, 0.0023], ["S", 0.4982, 0.661, 0.1272], ["Mo", 0.6646, 0.16, 0.0645], ["S", 0.3309, 0.8249, 0.0024], ["S", 0.3322, 0.8276, 0.1268], ["Mo", 0.8302, 0.4924, 0.0658], ["S", 0.4996, 0.1618, 0.0019], ["S", 0.4984, 0.1606, 0.1268], ["Mo", 0.9984, 0.8264, 0.0648], ["S", 0.6655, 0.4938, 0.0027], ["S", 0.6629, 0.4942, 0.1274], ["Mo", 0.9974, 0.3268, 0.0645], ["S", 0.6641, 0.9931, 0.002], ["S", 0.6647, 0.9933, 0.1268], ["O", 0.3139, 0.6354, 0.3993], ["O", 0.127, 0.2646, 0.2554], ["O", 0.6246, 0.3808, 0.4925], ["Al", 0.8833, 0.8923, 0.3259], ["O", 0.2617, 0.2387, 0.7262], ["Al", 0.9874, 0.518, 0.5699], ["O", 0.2345, 0.2694, 0.5293], ["O", 0.7694, 0.7074, 0.7333], ["O", 0.4812, 0.7701, 0.4812], ["Be", 0.0411, 0.4085, 0.4695], ["O", 0.9446, 0.9866, 0.3882], ["O", 0.7196, 0.4034, 0.2481], ["O", 0.2483, 0.779, 0.4676], ["O", 0.824, 0.6698, 0.4347], ["O", 0.7418, 0.7223, 0.3256], ["Al", 0.8939, 0.5617, 0.4121], ["Be", 0.3516, 0.418, 0.5166], ["O", 0.2562, 0.7821, 0.3098], ["Be", 0.335, 0.4033, 0.7232], ["O", 0.3539, 0.1621, 0.5931], ["O", 0.0975, 0.8041, 0.9056], ["O", 0.5733, 0.4229, 0.6024], ["O", 0.0564, 0.7166, 0.7497], ["O", 0.0476, 0.0124, 0.2146], ["O", 0.6051, 0.7192, 0.399], ["O", 0.0479, 0.9761, 0.7158], ["O", 0.5564, 0.6395, 0.6458], ["Al", 0.1222, 0.9135, 0.8535], ["O", 0.0418, 0.8918, 0.3205], ["Be", 0.5516, 0.44, 0.4523], ["O", 0.6625, 0.0931, 0.3122], ["Be", 0.5857, 0.8347, 0.4255], ["O", 0.9093, 0.8719, 0.5246], ["O", 0.6081, 0.858, 0.5658], ["Al", 0.8217, 0.2532, 0.5469], ["O", 0.5247, 0.759, 0.7203], ["O", 0.3638, 0.7299, 0.6373], ["Be", 0.0887, 0.378, 0.2656], ["O", 0.0914, 0.0598, 0.872], ["O", 0.4513, 0.9677, 0.7391], ["O", 0.4219, 0.4623, 0.4598], ["O", 0.4999, 0.2233, 0.6853], ["O", 0.205, 0.5327, 0.2698], ["Al", 0.0885, 0.7655, 0.3254], ["Al", 0.9572, 0.7998, 0.7461], ["Al", 0.6434, 0.5568, 0.7748], ["Al", 0.9144, 0.2572, 0.7576], ["Al", 0.5463, 0.6908, 0.5302], ["O", 0.0575, 0.6971, 0.3904], ["Be", 0.593, 0.2241, 0.4768], ["O", 0.2828, 0.4811, 0.6885], ["Be", 0.3884, 0.1792, 0.314], ["O", 0.8771, 0.2004, 0.3838], ["Be", 0.8283, 0.3098, 0.4033], ["Al", 0.0966, 0.4108, 0.6807], ["O", 0.4965, 0.9071, 0.3901], ["O", 0.0411, 0.4407, 0.7439], ["Be", 0.5997, 0.7159, 0.3365], ["O", 0.8104, 0.9303, 0.6627], ["O", 0.4266, 0.9373, 0.5557], ["Al", 0.8385, 0.1585, 0.313], ["O", 0.6638, 0.2273, 0.4183], ["Be", 0.2143, 0.811, 0.7693], ["Al", 0.6737, 0.7641, 0.691], ["Al", 0.5738, 0.116, 0.7046], ["Al", 0.7103, 0.4787, 0.551], ["O", 0.902, 0.6191, 0.5433], ["Al", 0.3531, 0.0486, 0.5431], ["O", 0.4954, 0.8542, 0.8187], ["O", 0.211, 0.1681, 0.4311], ["O", 0.797, 0.3807, 0.581], ["O", 0.395, 0.4789, 0.2417], ["Be", 0.1644, 0.6399, 0.2774], ["Al", 0.5715, 0.0871, 0.3685], ["O", 0.8909, 0.0379, 0.2898], ["Al", 0.7029, 0.2971, 0.8026], ["Be", 0.81, 0.728, 0.4909], ["Al", 0.8631, 0.4446, 0.2887], ["O", 0.4863, 0.4387, 0.7399], ["Al", 0.3848, 0.7655, 0.3471], ["O", 0.0777, 0.5117, 0.6327], ["O", 0.7675, 0.9436, 0.838], ["O", 0.6067, 0.4642, 0.3939], ["O", 0.7328, 0.2166, 0.7412], ["Al", 0.9857, 0.9527, 0.6503], ["O", 0.4195, 0.1229, 0.4805], ["O", 0.9772, 0.8726, 0.8107], ["O", 0.71, 0.9657, 0.4567], ["O", 0.0672, 0.0786, 0.598], ["Be", 0.3403, 0.7223, 0.4501], ["Be", 0.1513, 0.2387, 0.4716], ["Be", 0.0238, 0.105, 0.2512], ["O", 0.6609, 0.1459, 0.5148], ["O", 0.4917, 0.1888, 0.3545], ["Be", 0.5148, 0.5252, 0.6046], ["O", 0.6245, 0.0417, 0.6492], ["Al", 0.8087, 0.0873, 0.6464], ["O", 0.2639, 0.9263, 0.8148], ["O", 0.4305, 0.2677, 0.2627], ["Al", 0.8771, 0.0724, 0.427], ["Be", 0.3581, 0.5564, 0.2872], ["O", 0.5488, 0.1631, 0.8275], ["Be", 0.4866, 0.2723, 0.6257], ["Al", 0.4982, 0.8864, 0.6108], ["O", 0.932, 0.4365, 0.44], ["Be", 0.4232, 0.2785, 0.7229], ["Be", 0.6266, 0.3384, 0.376], ["O", 0.2225, 0.9625, 0.4053], ["O", 0.0009, 0.1515, 0.7772], ["O", 0.4757, 0.7097, 0.3058], ["Be", 0.2158, 0.6451, 0.6136], ["O", 0.5911, 0.6596, 0.8189], ["O", 0.0116, 0.6166, 0.2815], ["Be", 0.4198, 0.6452, 0.6741], ["Be", 0.622, 0.8308, 0.8272], ["O", 0.9834, 0.1376, 0.4837], ["Al", 0.5899, 0.9587, 0.5097], ["Al", 0.9382, 0.0106, 0.8259], ["Be", 0.4346, 0.8029, 0.7564], ["Be", 0.3017, 0.0989, 0.4408], ["Al", 0.9451, 0.0446, 0.5431], ["Al", 0.3107, 0.4701, 0.4062], ["O", 0.7155, 0.4588, 0.7964], ["O", 0.4166, 0.5339, 0.5603], ["Be", 0.1086, 0.1294, 0.7394], ["O", 0.3237, 0.4364, 0.3379], ["Be", 0.2335, 0.7999, 0.5271], ["Al", 0.132, 0.0446, 0.3748], ["Al", 0.2968, 0.3152, 0.2832], ["Al", 0.4532, 0.9903, 0.8109], ["O", 0.9722, 0.7994, 0.6302], ["Be", 0.2227, 0.1793, 0.5765], ["O", 0.6731, 0.6381, 0.5234], ["O", 0.2663, 0.7063, 0.7587], ["O", 0.9318, 0.3277, 0.2807], ["Be", 0.6957, 0.6381, 0.3918], ["O", 0.8615, 0.2959, 0.8245], ["O", 0.1616, 0.6712, 0.5618], ["O", 0.2405, 0.1558, 0.3231], ["O", 0.1575, 0.3824, 0.4473], ["Al", 0.0011, 0.8011, 0.5623], ["O", 0.8488, 0.1187, 0.5774], ["O", 0.1778, 0.9074, 0.5391], ["Be", 0.1092, 0.6026, 0.7501], ["Be", 0.1741, 0.8154, 0.4247], ["O", 0.9952, 0.3849, 0.5296], ["O", 0.9492, 0.2288, 0.6825], ["O", 0.8048, 0.4297, 0.3569], ["H", 0.5309, 0.3256, 0.2552], ["H", 0.7184, 0.3632, 0.2138], ["H", 0.4918, 0.5085, 0.2351], ["H", 0.9974, 0.9127, 0.2188], ["H", 0.497, 0.5999, 0.8317], ["H", 0.1227, 0.1183, 0.9034], ["H", 0.1643, 0.7738, 0.9115], ["H", 0.9283, 0.3582, 0.8503]]}, "structure_after_r2scan": {"lattice_angstrom": [[11.0, 0.0, 0.0], [-5.5, 9.526, 0.0], [0.0, 0.0, 24.924]], "sites_fractional": [["Mo", 0.16, 0.6363, 0.0622], ["S", 0.8271, 0.3043, 0.9992], ["S", 0.8266, 0.3024, 0.1248], ["Mo", 0.3279, 0.9703, 0.0611], ["S", 0.9918, 0.6345, 0.0005], ["S", 0.9938, 0.6368, 0.1253], ["Mo", 0.1607, 0.137, 0.0625], ["S", 0.8285, 0.8039, 0.9988], ["S", 0.8277, 0.8042, 0.1246], ["Mo", 0.3274, 0.4701, 0.062], ["S", 0.9942, 0.1373, 0.9992], ["S", 0.993, 0.1376, 0.124], ["Mo", 0.494, 0.8035, 0.0614], ["S", 0.1607, 0.4706, 0.9993], ["S", 0.1606, 0.4697, 0.1248], ["Mo", 0.4931, 0.3029, 0.0617], ["S", 0.1605, 0.9716, 0.9997], ["S", 0.1631, 0.9701, 0.124], ["Mo", 0.661, 0.6378, 0.0614], ["S", 0.3266, 0.3031, 0.9992], ["S", 0.327, 0.3033, 0.1249], ["Mo", 0.8271, 0.9699, 0.0616], ["S", 0.4939, 0.6365, 0.9988], ["S", 0.4945, 0.6379, 0.1241], ["Mo", 0.6605, 0.1366, 0.0616], ["S", 0.3262, 0.8023, 0.9988], ["S", 0.3277, 0.804, 0.1243], ["Mo", 0.8264, 0.4695, 0.0626], ["S", 0.4945, 0.1374, 0.9987], ["S", 0.4938, 0.1365, 0.1243], ["Mo", 0.9943, 0.8036, 0.062], ["S", 0.6607, 0.47, 0.9993], ["S", 0.6586, 0.4703, 0.1242], ["Mo", 0.9937, 0.3041, 0.0617], ["S", 0.6606, 0.9702, 0.9988], ["S", 0.6602, 0.9697, 0.1242], ["O", 0.3139, 0.6402, 0.3993], ["O", 0.1279, 0.2708, 0.2548], ["O", 0.6252, 0.386, 0.493], ["Al", 0.884, 0.8976, 0.3244], ["O", 0.2624, 0.244, 0.7277], ["Al", 0.9868, 0.5232, 0.5713], ["O", 0.2349, 0.2749, 0.53], ["O", 0.7689, 0.7131, 0.7343], ["O", 0.4809, 0.7757, 0.4816], ["Be", 0.041, 0.4134, 0.4701], ["O", 0.9444, 0.9912, 0.3875], ["O", 0.7196, 0.417, 0.2499], ["O", 0.2459, 0.7815, 0.4681], ["O", 0.8246, 0.6753, 0.435], ["O", 0.7422, 0.7275, 0.3257], ["Al", 0.8933, 0.5657, 0.4122], ["Be", 0.3516, 0.424, 0.5168], ["O", 0.2567, 0.7871, 0.3103], ["Be", 0.3368, 0.4089, 0.7243], ["O", 0.3544, 0.1677, 0.5941], ["O", 0.0885, 0.7943, 0.9029], ["O", 0.5734, 0.4285, 0.6031], ["O", 0.056, 0.7213, 0.751], ["O", 0.054, 0.0168, 0.2143], ["O", 0.6057, 0.7249, 0.3992], ["O", 0.0476, 0.9812, 0.7166], ["O", 0.557, 0.6451, 0.6465], ["Al", 0.1205, 0.9151, 0.8543], ["O", 0.0425, 0.8965, 0.3193], ["Be", 0.5529, 0.4459, 0.4526], ["O", 0.665, 0.0982, 0.3125], ["Be", 0.5859, 0.84, 0.4257], ["O", 0.9107, 0.8777, 0.5249], ["O", 0.6095, 0.864, 0.5662], ["Al", 0.822, 0.2587, 0.5477], ["O", 0.5261, 0.7649, 0.7213], ["O", 0.3649, 0.7357, 0.638], ["Be", 0.0895, 0.384, 0.2651], ["O", 0.092, 0.0616, 0.8741], ["O", 0.4542, 0.9746, 0.7402], ["O", 0.4227, 0.4679, 0.46], ["O", 0.5014, 0.2294, 0.6864], ["O", 0.2063, 0.5384, 0.2697], ["Al", 0.0891, 0.7703, 0.3255], ["Al", 0.9568, 0.805, 0.7471], ["Al", 0.6447, 0.5632, 0.7763], ["Al", 0.9168, 0.2626, 0.7593], ["Al", 0.5469, 0.6969, 0.5306], ["O", 0.0563, 0.7016, 0.3903], ["Be", 0.594, 0.2295, 0.4768], ["O", 0.2845, 0.4863, 0.6891], ["Be", 0.3864, 0.1816, 0.3137], ["O", 0.8787, 0.2056, 0.3836], ["Be", 0.8285, 0.3139, 0.403], ["Al", 0.098, 0.4154, 0.6817], ["O", 0.4966, 0.9121, 0.3902], ["O", 0.0434, 0.446, 0.7449], ["Be", 0.6001, 0.7206, 0.3367], ["O", 0.811, 0.9354, 0.6633], ["O", 0.4282, 0.9435, 0.5564], ["Al", 0.8409, 0.1645, 0.3122], ["O", 0.6639, 0.2317, 0.4182], ["Be", 0.2132, 0.8149, 0.7707], ["Al", 0.6743, 0.7698, 0.6917], ["Al", 0.5761, 0.1222, 0.7056], ["Al", 0.7106, 0.484, 0.5516], ["O", 0.9019, 0.6238, 0.5443], ["Al", 0.3546, 0.0545, 0.544], ["O", 0.4962, 0.8605, 0.8198], ["O", 0.2104, 0.1724, 0.4316], ["O", 0.7968, 0.3854, 0.5822], ["O", 0.3968, 0.4837, 0.2417], ["Be", 0.1654, 0.6454, 0.2775], ["Al", 0.572, 0.0918, 0.3682], ["O", 0.8939, 0.0445, 0.2888], ["Al", 0.7049, 0.3039, 0.8038], ["Be", 0.8103, 0.7346, 0.4909], ["Al", 0.8639, 0.4507, 0.2884], ["O", 0.4878, 0.4443, 0.7412], ["Al", 0.3852, 0.77, 0.3473], ["O", 0.0784, 0.5162, 0.6338], ["O", 0.768, 0.9493, 0.8405], ["O", 0.6085, 0.4698, 0.3941], ["O", 0.7353, 0.223, 0.7423], ["Al", 0.9865, 0.9578, 0.6509], ["O", 0.4197, 0.1271, 0.4808], ["O", 0.9772, 0.8783, 0.8114], ["O", 0.7105, 0.9702, 0.4569], ["O", 0.0675, 0.084, 0.5987], ["Be", 0.3394, 0.7263, 0.4505], ["Be", 0.1513, 0.2435, 0.4719], ["Be", 0.0278, 0.1105, 0.2502], ["O", 0.6622, 0.1515, 0.515], ["O", 0.4924, 0.1936, 0.3536], ["Be", 0.5149, 0.5309, 0.6052], ["O", 0.6261, 0.0471, 0.6503], ["Al", 0.8105, 0.0933, 0.6473], ["O", 0.264, 0.9315, 0.8155], ["O", 0.428, 0.2685, 0.2619], ["Al", 0.8774, 0.077, 0.4269], ["Be", 0.3586, 0.561, 0.2872], ["O", 0.5495, 0.17, 0.828], ["Be", 0.4876, 0.2781, 0.6268], ["Al", 0.4997, 0.892, 0.6114], ["O", 0.9313, 0.4406, 0.4403], ["Be", 0.4248, 0.2841, 0.7247], ["Be", 0.6264, 0.3438, 0.3751], ["O", 0.2214, 0.9667, 0.4056], ["O", 0.0018, 0.156, 0.7793], ["O", 0.476, 0.7142, 0.306], ["Be", 0.2162, 0.6504, 0.6148], ["O", 0.5965, 0.6659, 0.8216], ["O", 0.0131, 0.6222, 0.2813], ["Be", 0.4206, 0.6507, 0.6751], ["Be", 0.6224, 0.8368, 0.8289], ["O", 0.983, 0.1427, 0.4839], ["Al", 0.5915, 0.9648, 0.5102], ["Al", 0.9388, 0.0155, 0.8284], ["Be", 0.4362, 0.8088, 0.7577], ["Be", 0.3014, 0.1032, 0.4414], ["Al", 0.9453, 0.0501, 0.5435], ["Al", 0.3105, 0.4741, 0.4061], ["O", 0.7169, 0.4651, 0.7975], ["O", 0.4171, 0.54, 0.5607], ["Be", 0.1088, 0.1339, 0.741], ["O", 0.3233, 0.4402, 0.3379], ["Be", 0.2324, 0.8046, 0.5275], ["Al", 0.1315, 0.0496, 0.3751], ["Al", 0.2972, 0.3196, 0.2828], ["Al", 0.4537, 0.9966, 0.8119], ["O", 0.9744, 0.8053, 0.6307], ["Be", 0.2233, 0.1852, 0.5775], ["O", 0.6738, 0.6446, 0.5236], ["O", 0.267, 0.7123, 0.7594], ["O", 0.9325, 0.3339, 0.2803], ["Be", 0.6971, 0.6446, 0.3919], ["O", 0.8626, 0.3017, 0.8257], ["O", 0.1607, 0.6785, 0.5637], ["O", 0.2391, 0.1598, 0.3232], ["O", 0.1584, 0.3881, 0.4481], ["Al", 0.0022, 0.8062, 0.5627], ["O", 0.8498, 0.1247, 0.5783], ["O", 0.1787, 0.9138, 0.5392], ["Be", 0.1097, 0.6076, 0.7513], ["Be", 0.1722, 0.8193, 0.4253], ["O", 0.9951, 0.3912, 0.5303], ["O", 0.9515, 0.2332, 0.684], ["O", 0.8055, 0.4338, 0.3566], ["H", 0.5285, 0.3264, 0.2547], ["H", 0.7237, 0.4147, 0.2114], ["H", 0.4942, 0.514, 0.236], ["H", 0.0515, 0.9363, 0.2303], ["H", 0.5221, 0.6061, 0.8459], ["H", 0.1204, 0.116, 0.9067], ["H", 0.1525, 0.7601, 0.9078], ["H", 0.9234, 0.3532, 0.8549]]}, "definitions": "The barrier for holes is the channel's valence edge less the insulator's, and that for electrons is the insulator's conduction edge less the channel's. By our own rule, the glass's valence edge passes over one filled level for every 20 anions, which in oxides usually puts it 0.2 to 0.7 eV under the highest, and with nitrogen can put it further. Its conduction edge passes over up to as many empty levels that are spread over fewer than ten atoms.", "run_times": ["r²SCAN and HSE06 on the channel in our DFT code, 2 runs (3 to 12 atoms): 8 to 30 s each on 16 vCPUs (AMD EPYC, Intel Xeon).", "melt, quench and vibrations of the glass with PET-MAD, 6 runs (135 atoms): 2,128 to 3,064 s each on 4 vCPUs (AMD EPYC).", "r²SCAN relaxation of the glass in our DFT code, 6 runs (135 atoms): 170 to 282 s each on 16 vCPUs (AMD EPYC, Intel Xeon).", "levels of the glass in our DFT code, once with HSE06 and twice with dielectric-dependent PBE0, 6 runs (135 atoms): 142 to 281 s each on 16 vCPUs (AMD EPYC, Intel Xeon).", "melt and quench of the film with PET-MAD, 16 runs (156 atoms): 2,187 to 2,995 s each on 4 vCPUs (AMD EPYC).", "relaxation of the sheet on the film with PET-MAD and D3, 16 runs (192 atoms): 535 to 878 s each on 4 vCPUs (AMD EPYC).", "r²SCAN+rVV10 relaxation of the stack in our DFT code, 16 runs (192 atoms): 55 to 105 s each on 16 vCPUs (AMD EPYC, Intel Xeon)."]}